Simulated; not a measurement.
{"material": "monolayer α-In₂Se₃ (tetrahedral In down) on NiSi₂(111)", "family": "contacts to monolayer semiconductors", "design": {"channel": "tetra-down-In2Se3", "contact": "NiSi2", "face": null}, "system": "monolayer α-In₂Se₃ (tetrahedral In down) on NiSi₂(111)", "channel": "α-In₂Se₃ (tetrahedral In down)", "contact": "NiSi₂", "contact_structure": "fluorite", "contact_face": "(111)", "method": "One unstrained sheet on a slab of the contact, relaxed in r²SCAN+rVV10 by our DFT code, with 0.1 eV of Gaussian smearing, from a structure that the learned potential PET-MAD had chosen and relaxed. The free sheet's HSE06 band edges, with spin–orbit shifts from r²SCAN in VASP, are placed by the electrostatic potential at the sheet's innermost atoms. The values are the cells' weighted mean.", "check_against_measurements": {"summary": "Against published spectra of 18 monolayers on clean conductors (such as those of Bruix et al.), hole barriers were 0.20 eV off (root mean square, and 0.64 at worst), and the change from one channel to another 0.13 eV off, while three monolayer transistors' electron barriers (Xing et al. and Liu et al.) were 0.16 to 0.63 eV under the calculated ones. The change from one contact to another is much less sure: in those spectra it was 0.23 eV off, no better than predicting no change (0.20), and in devices, mostly of thicker flakes that were calculated as one sheet, it was 0.34 eV off against 0.42, a gain that rests on one laboratory's series, with only 5 of 14 large calculated changes measured at half their size or more. One more measured contact gave no result, as its relaxation didn't settle. A later comparison, with one spectrum each of MoSSe, WSSe, PtTe₂, phosphorene, arsenene and PbI₂ (such as that of Sakano et al.), was worse: their hole barriers were 0.38 eV off (0.73 for phosphorene), and a change of channel 0.41 eV, against 0.73 for predicting none. Beyond those, only the dichalcogenides of Mo and W, PtSe₂, InSe and GaSe were compared. The other properties, the metallic compounds and most of the other contacts weren't.", "properties": {"electron barrier": {"bar": "missed, with an error of 0.23 eV in a change of contact in spectra, against 0.20 for predicting no change, though it met the bar in devices and, over all the spectra, for a change of channel", "least_change_taken_as_resolved": "0.45 eV"}, "hole barrier": {"bar": "missed, with an error of 0.23 eV in a change of contact in spectra, against 0.20 for predicting no change, though it met the bar in devices and, over all the spectra, for a change of channel", "least_change_taken_as_resolved": "0.45 eV"}}, "failed": {"a barrier's change between two contacts, against spectra": "an error in a change of 0.23 eV, against a bar of 0.40 and 0.20 for predicting no change, though it beat that against devices"}}, "limits": "This is an ideal, clean and static contact to an undoped sheet, unlike a metal that is evaporated straight onto one. The free sheet's edges are moved rigidly, which leaves out the contact's screening of the gap and the mixing of their states. Barriers read from transistors can be far lower. Only pure Fe, Co and Ni have spin, and no charge density wave is looked for, though a contact's free top layer can relax into one. The sheet can shift one thin slab's work function by up to about 0.3 eV.", "notes": ["its edges are moved with the potential at its middle, so once carriers enter a band that lies on one side, the barriers can be off by about 0.3 eV"], "definitions": "The electron barrier is the sheet's conduction edge less the Fermi level, and the hole barrier the Fermi level less its valence edge. The spacing is between the two facing planes of atoms. The work of separation parts the two without letting either relax.", "free_sheet": {"structure": "α", "lattice_A": [4.028, 4.028], "ionisation_energy_eV": 5.498, "electron_affinity_eV": 3.96}, "values": {"electron_barrier_eV": 0.558, "hole_barrier_eV": 0.98, "work_function_of_slab_underside_eV": 4.737, "vacuum_level_change_on_adding_sheet_eV": 1.15, "rigid_work_of_separation_J_per_m2": 0.287, "spacing_between_outer_planes_A": 3.205}, "cells": [{"contact_thickness": "9 planes", "contact_strains": [0.0181, 0.0181], "area_A2": 168.6, "weight": 0.5, "values": {"electron_barrier_eV": 0.522, "hole_barrier_eV": 1.016, "work_function_of_slab_underside_eV": 4.709, "vacuum_level_change_on_adding_sheet_eV": 1.142, "rigid_work_of_separation_J_per_m2": 0.283, "spacing_between_outer_planes_A": 3.21}, "largest_force_eV_per_A": 0.006, "structure_from_learned_potential": {"cell_A": [[0.0, 13.953, 0.0], [-12.083, -6.976, 0.0], [0.0, 0.0, 31.598]], "symbols": ["Se", "In", "Se", "In", "Se", "Se", "In", "Se", "In", "Se", "Se", "In", "Se", "In", "Se", "Se", "In", "Se", "In", "Se", "Se", "In", "Se", "In", "Se", "Se", "In", "Se", "In", "Se", "Se", "In", "Se", "In", "Se", "Se", "In", "Se", "In", "Se", "Se", "In", "Se", "In", "Se", "Se", "In", "Se", "In", "Se", "Se", "In", "Se", "In", "Se", "Se", "In", "Se", "In", "Se", "Si", "Si", "Si", "Si", "Si", "Si", "Si", "Si", "Si", "Si", "Si", "Si", "Si", "Ni", "Ni", "Ni", "Ni", "Ni", "Ni", "Ni", "Ni", "Ni", "Ni", "Ni", "Ni", "Ni", "Si", "Si", "Si", "Si", "Si", "Si", "Si", "Si", "Si", "Si", "Si", "Si", "Si", "Si", "Si", "Si", "Si", "Si", "Si", "Si", "Si", "Si", "Si", "Si", "Si", "Si", "Ni", "Ni", "Ni", "Ni", "Ni", "Ni", "Ni", "Ni", "Ni", "Ni", "Ni", "Ni", "Ni", "Si", "Si", "Si", "Si", "Si", "Si", "Si", "Si", "Si", "Si", "Si", "Si", "Si", "Si", "Si", "Si", "Si", "Si", "Si", "Si", "Si", "Si", "Si", "Si", "Si", "Si", "Ni", "Ni", "Ni", "Ni", "Ni", "Ni", "Ni", "Ni", "Ni", "Ni", "Ni", "Ni", "Ni", "Si", "Si", "Si", "Si", "Si", "Si", "Si", "Si", "Si", "Si", "Si", "Si", "Si"], "positions_A": [[-10.272, -3.035, 17.848], [-10.272, -0.707, 19.087], [-10.268, -0.704, 21.597], [-8.258, -1.87, 23.291], [-10.27, -3.034, 24.597], [-6.252, -3.033, 17.86], [-6.252, -0.71, 19.094], [-6.24, -0.704, 21.6], [-4.232, -1.872, 23.291], [-6.244, -3.035, 24.595], [-8.252, 0.452, 17.849], [-8.245, 2.77, 19.094], [-8.258, 2.782, 21.6], [-6.245, 1.616, 23.291], [-8.255, 0.453, 24.598], [-10.268, 3.934, 17.864], [-10.256, 6.256, 19.098], [-10.273, 6.275, 21.602], [-8.256, 5.103, 23.289], [-10.268, 3.94, 24.594], [-4.226, 0.458, 17.863], [-4.228, 2.794, 19.096], [-4.227, 2.778, 21.6], [-2.214, 1.618, 23.292], [-4.227, 0.454, 24.595], [-6.239, 3.943, 17.857], [-6.242, 6.265, 19.098], [-6.242, 6.273, 21.6], [-4.227, 5.105, 23.288], [-6.24, 3.942, 24.594], [-8.258, 7.425, 17.858], [-8.266, 9.751, 19.095], [-8.255, 9.764, 21.602], [-6.243, 8.594, 23.289], [-8.256, 7.428, 24.594], [-0.195, 0.45, 17.869], [-0.196, 2.791, 19.094], [-0.198, 2.782, 21.599], [1.815, 1.62, 23.291], [-0.199, 0.454, 24.594], [-2.209, 3.948, 17.86], [-2.216, 6.279, 19.095], [-2.208, 6.27, 21.601], [-0.197, 5.106, 23.289], [-2.212, 3.944, 24.594], [-4.232, 7.434, 17.858], [-4.251, 9.749, 19.097], [-4.223, 9.765, 21.601], [-2.213, 8.591, 23.29], [-4.228, 7.431, 24.593], [-0.202, 7.438, 17.849], [-0.203, 9.747, 19.095], [-0.199, 9.761, 21.6], [1.814, 8.59, 23.29], [-0.199, 7.431, 24.596], [-2.223, 10.92, 17.867], [-2.22, 13.245, 19.094], [-2.212, 13.249, 21.6], [-0.199, 12.079, 23.292], [-2.215, 10.919, 24.594], [-0.01, 0.011, 14.544], [-0.934, 3.75, 14.562], [-3.724, 1.066, 14.551], [-6.503, -1.604, 14.567], [-9.3, -4.282, 14.568], [-1.856, 7.513, 14.564], [-4.654, 4.827, 14.563], [-7.445, 2.148, 14.567], [-10.227, -0.534, 14.571], [-2.78, 11.274, 14.548], [-5.572, 8.595, 14.559], [-8.375, 5.913, 14.564], [-11.159, 3.229, 14.561], [-3.113, 3.202, 13.824], [-4.026, 6.968, 13.821], [-6.838, 4.296, 13.822], [-9.622, 1.616, 13.825], [-0.313, 5.887, 13.824], [-4.94, 10.739, 13.826], [-7.745, 8.065, 13.824], [-10.552, 5.384, 13.828], [-1.237, 9.658, 13.824], [-5.896, 0.537, 13.823], [-8.671, -2.14, 13.823], [-11.471, -4.831, 13.824], [-2.172, -0.539, 13.83], [-1.556, 1.613, 13.137], [-2.484, 5.356, 13.151], [-5.285, 2.689, 13.146], [-8.067, 0.008, 13.149], [-10.84, -2.683, 13.148], [-3.409, 9.115, 13.146], [-6.202, 6.443, 13.155], [-9.001, 3.762, 13.149], [-11.781, 1.062, 13.148], [-4.346, -1.069, 13.139], [-7.12, -3.746, 13.15], [-9.91, 7.523, 13.146], [-0.624, 11.804, 13.136], [-10.534, 5.366, 11.535], [-11.464, -4.83, 11.535], [-2.169, -0.537, 11.535], [-4.957, 10.733, 11.535], [-7.746, 8.05, 11.535], [-0.31, 5.903, 11.535], [-3.098, 3.22, 11.535], [-5.887, 0.537, 11.535], [-8.675, -2.147, 11.535], [-1.239, 9.66, 11.535], [-4.028, 6.976, 11.535], [-6.816, 4.293, 11.535], [-9.605, 1.61, 11.535], [-1.549, 1.61, 10.791], [-2.479, 5.366, 10.791], [-5.267, 2.683, 10.791], [-8.056, 0.0, 10.791], [-10.844, -2.683, 10.791], [-3.408, 9.123, 10.791], [-6.197, 6.44, 10.791], [-8.985, 3.756, 10.791], [-11.774, 1.073, 10.791], [-4.338, -1.073, 10.791], [-7.126, -3.756, 10.791], [-9.915, 7.513, 10.791], [-0.62, 11.806, 10.791], [0.0, 0.0, 10.032], [-0.93, 3.756, 10.032], [-3.718, 1.073, 10.032], [-6.506, -1.61, 10.032], [-9.295, -4.293, 10.032], [-1.859, 7.513, 10.032], [-4.648, 4.83, 10.032], [-7.436, 2.147, 10.032], [-10.224, -0.537, 10.032], [-2.788, 11.27, 10.032], [-5.577, 8.586, 10.032], [-8.366, 5.903, 10.032], [-11.154, 3.22, 10.032], [-8.985, 3.756, 8.429], [-9.915, 7.513, 8.429], [-0.62, 11.806, 8.429], [-3.408, 9.123, 8.429], [-6.197, 6.44, 8.429], [-10.844, -2.683, 8.429], [-1.549, 1.61, 8.429], [-4.338, -1.073, 8.429], [-7.126, -3.756, 8.429], [-11.774, 1.073, 8.429], [-2.479, 5.366, 8.429], [-5.267, 2.683, 8.429], [-8.056, 0.0, 8.429], [0.0, 0.0, 7.736], [-0.93, 3.756, 7.736], [-3.718, 1.073, 7.736], [-6.506, -1.61, 7.736], [-9.295, -4.293, 7.736], [-1.859, 7.513, 7.736], [-4.648, 4.83, 7.736], [-7.436, 2.147, 7.736], [-10.224, -0.537, 7.736], [-2.788, 11.27, 7.736], [-5.577, 8.586, 7.736], [-8.366, 5.903, 7.736], [-11.154, 3.22, 7.736], [-10.534, 5.366, 7.0], [-11.464, -4.83, 7.0], [-2.169, -0.537, 7.0], [-4.957, 10.733, 7.0], [-7.746, 8.05, 7.0], [-0.31, 5.903, 7.0], [-3.098, 3.22, 7.0], [-5.887, 0.537, 7.0], [-8.675, -2.147, 7.0], [-1.239, 9.66, 7.0], [-4.028, 6.976, 7.0], [-6.816, 4.293, 7.0], [-9.605, 1.61, 7.0]]}, "structure_after_dft": {"cell_A": [[0.0, 13.953, 0.0], [-12.083, -6.976, 0.0], [0.0, 0.0, 31.598]], "symbols": ["Se", "In", "Se", "In", "Se", "Se", "In", "Se", "In", "Se", "Se", "In", "Se", "In", "Se", "Se", "In", "Se", "In", "Se", "Se", "In", "Se", "In", "Se", "Se", "In", "Se", "In", "Se", "Se", "In", "Se", "In", "Se", "Se", "In", "Se", "In", "Se", "Se", "In", "Se", "In", "Se", "Se", "In", "Se", "In", "Se", "Se", "In", "Se", "In", "Se", "Se", "In", "Se", "In", "Se", "Si", "Si", "Si", "Si", "Si", "Si", "Si", "Si", "Si", "Si", "Si", "Si", "Si", "Ni", "Ni", "Ni", "Ni", "Ni", "Ni", "Ni", "Ni", "Ni", "Ni", "Ni", "Ni", "Ni", "Si", "Si", "Si", "Si", "Si", "Si", "Si", "Si", "Si", "Si", "Si", "Si", "Si", "Si", "Si", "Si", "Si", "Si", "Si", "Si", "Si", "Si", "Si", "Si", "Si", "Si", "Ni", "Ni", "Ni", "Ni", "Ni", "Ni", "Ni", "Ni", "Ni", "Ni", "Ni", "Ni", "Ni", "Si", "Si", "Si", "Si", "Si", "Si", "Si", "Si", "Si", "Si", "Si", "Si", "Si", "Si", "Si", "Si", "Si", "Si", "Si", "Si", "Si", "Si", "Si", "Si", "Si", "Si", "Ni", "Ni", "Ni", "Ni", "Ni", "Ni", "Ni", "Ni", "Ni", "Ni", "Ni", "Ni", "Ni", "Si", "Si", "Si", "Si", "Si", "Si", "Si", "Si", "Si", "Si", "Si", "Si", "Si"], "positions_A": [[-10.254, -3.01, 17.742], [-10.241, -0.684, 18.996], [-10.247, -0.691, 21.51], [-8.236, -1.856, 23.193], [-10.25, -3.014, 24.512], [-6.235, -3.024, 17.758], [-6.232, -0.7, 19.006], [-6.219, -0.696, 21.517], [-4.209, -1.858, 23.209], [-6.226, -3.02, 24.514], [-8.224, 0.465, 17.737], [-8.213, 2.779, 19.008], [-8.232, 2.791, 21.519], [-6.225, 1.631, 23.202], [-8.237, 0.466, 24.512], [-10.228, 3.951, 17.765], [-10.235, 6.273, 19.02], [-10.252, 6.282, 21.528], [-8.235, 5.121, 23.205], [-10.245, 3.953, 24.518], [-4.199, 0.471, 17.776], [-4.195, 2.809, 19.016], [-4.203, 2.792, 21.525], [-2.196, 1.633, 23.21], [-4.212, 0.469, 24.518], [-6.205, 3.956, 17.767], [-6.216, 6.283, 19.014], [-6.221, 6.283, 21.523], [-4.209, 5.12, 23.204], [-6.222, 3.956, 24.516], [-8.238, 7.44, 17.771], [-8.251, 9.773, 19.007], [-8.241, 9.772, 21.518], [-6.22, 8.609, 23.202], [-8.235, 7.448, 24.515], [-0.174, 0.473, 17.783], [-0.172, 2.821, 19.01], [-0.181, 2.794, 21.52], [1.835, 1.636, 23.203], [-0.178, 0.474, 24.52], [-2.185, 3.981, 17.766], [-2.18, 6.311, 19.01], [-2.188, 6.289, 21.521], [-0.179, 5.121, 23.194], [-2.192, 3.962, 24.515], [-4.207, 7.457, 17.771], [-4.222, 9.774, 19.016], [-4.206, 9.776, 21.526], [-2.19, 8.605, 23.206], [-4.207, 7.445, 24.516], [-0.168, 7.463, 17.745], [-0.16, 9.769, 19.012], [-0.177, 9.777, 21.522], [1.836, 8.607, 23.196], [-0.174, 7.444, 24.514], [-2.192, 10.94, 17.781], [-2.191, 13.263, 19.026], [-2.192, 13.26, 21.533], [-0.177, 12.097, 23.215], [-2.193, 10.93, 24.52], [-0.002, -0.001, 14.548], [-0.924, 3.747, 14.552], [-3.716, 1.072, 14.549], [-6.502, -1.601, 14.554], [-9.291, -4.291, 14.556], [-1.857, 7.509, 14.557], [-4.646, 4.826, 14.559], [-7.443, 2.148, 14.558], [-10.225, -0.539, 14.558], [-2.786, 11.274, 14.549], [-5.574, 8.593, 14.557], [-8.372, 5.903, 14.553], [-11.162, 3.219, 14.551], [-3.101, 3.208, 13.862], [-4.024, 6.971, 13.856], [-6.826, 4.296, 13.857], [-9.615, 1.613, 13.864], [-0.309, 5.89, 13.863], [-4.945, 10.74, 13.862], [-7.741, 8.056, 13.857], [-10.544, 5.373, 13.864], [-1.24, 9.658, 13.864], [-5.888, 0.541, 13.864], [-8.668, -2.142, 13.864], [-11.462, -4.834, 13.865], [-2.168, -0.537, 13.869], [-1.546, 1.609, 13.192], [-2.48, 5.358, 13.199], [-5.275, 2.689, 13.197], [-8.059, 0.007, 13.198], [-10.836, -2.686, 13.197], [-3.408, 9.117, 13.197], [-6.196, 6.441, 13.2], [-8.994, 3.759, 13.197], [-11.779, 1.064, 13.197], [-4.339, -1.067, 13.192], [-7.117, -3.751, 13.198], [-9.907, 7.516, 13.195], [-0.623, 11.803, 13.191], [-10.534, 5.366, 11.588], [-11.464, -4.83, 11.588], [-2.169, -0.537, 11.588], [-4.957, 10.733, 11.588], [-7.746, 8.05, 11.588], [-0.31, 5.903, 11.588], [-3.098, 3.22, 11.588], [-5.887, 0.537, 11.588], [-8.675, -2.147, 11.588], [-1.239, 9.66, 11.588], [-4.028, 6.976, 11.588], [-6.816, 4.293, 11.588], [-9.605, 1.61, 11.588], [-1.549, 1.61, 10.834], [-2.479, 5.366, 10.834], [-5.267, 2.683, 10.834], [-8.056, 0.0, 10.834], [-10.844, -2.683, 10.834], [-3.408, 9.123, 10.834], [-6.197, 6.44, 10.834], [-8.985, 3.756, 10.834], [-11.774, 1.073, 10.834], [-4.338, -1.073, 10.834], [-7.126, -3.756, 10.834], [-9.915, 7.513, 10.834], [-0.62, 11.806, 10.834], [0.0, 0.0, 10.087], [-0.93, 3.756, 10.087], [-3.718, 1.073, 10.087], [-6.506, -1.61, 10.087], [-9.295, -4.293, 10.087], [-1.859, 7.513, 10.087], [-4.648, 4.83, 10.087], [-7.436, 2.147, 10.087], [-10.224, -0.537, 10.087], [-2.788, 11.27, 10.087], [-5.577, 8.586, 10.087], [-8.366, 5.903, 10.087], [-11.154, 3.22, 10.087], [-8.985, 3.756, 8.478], [-9.915, 7.513, 8.478], [-0.62, 11.806, 8.478], [-3.408, 9.123, 8.478], [-6.197, 6.44, 8.478], [-10.844, -2.683, 8.478], [-1.549, 1.61, 8.478], [-4.338, -1.073, 8.478], [-7.126, -3.756, 8.478], [-11.774, 1.073, 8.478], [-2.479, 5.366, 8.478], [-5.267, 2.683, 8.478], [-8.056, 0.0, 8.478], [0.0, 0.0, 7.806], [-0.93, 3.756, 7.806], [-3.718, 1.073, 7.806], [-6.506, -1.61, 7.806], [-9.295, -4.293, 7.806], [-1.859, 7.513, 7.806], [-4.648, 4.83, 7.806], [-7.436, 2.147, 7.806], [-10.224, -0.537, 7.806], [-2.788, 11.27, 7.806], [-5.577, 8.586, 7.806], [-8.366, 5.903, 7.806], [-11.154, 3.22, 7.806], [-10.534, 5.366, 7.126], [-11.464, -4.83, 7.126], [-2.169, -0.537, 7.126], [-4.957, 10.733, 7.126], [-7.746, 8.05, 7.126], [-0.31, 5.903, 7.126], [-3.098, 3.22, 7.126], [-5.887, 0.537, 7.126], [-8.675, -2.147, 7.126], [-1.239, 9.66, 7.126], [-4.028, 6.976, 7.126], [-6.816, 4.293, 7.126], [-9.605, 1.61, 7.126]]}}, {"contact_thickness": "12 planes", "contact_strains": [0.0181, 0.0181], "area_A2": 168.6, "weight": 0.5, "values": {"electron_barrier_eV": 0.593, "hole_barrier_eV": 0.944, "work_function_of_slab_underside_eV": 4.766, "vacuum_level_change_on_adding_sheet_eV": 1.159, "rigid_work_of_separation_J_per_m2": 0.29, "spacing_between_outer_planes_A": 3.201}, "largest_force_eV_per_A": 0.026, "structure_from_learned_potential": {"cell_A": [[0.0, 13.953, 0.0], [-12.083, -6.976, 0.0], [0.0, 0.0, 34.708]], "symbols": ["Se", "In", "Se", "In", "Se", "Se", "In", "Se", "In", "Se", "Se", "In", "Se", "In", "Se", "Se", "In", "Se", "In", "Se", "Se", "In", "Se", "In", "Se", "Se", "In", "Se", "In", "Se", "Se", "In", "Se", "In", "Se", "Se", "In", "Se", "In", "Se", "Se", "In", "Se", "In", "Se", "Se", "In", "Se", "In", "Se", "Se", "In", "Se", "In", "Se", "Se", "In", "Se", "In", "Se", "Si", "Si", "Si", "Si", "Si", "Si", "Si", "Si", "Si", "Si", "Si", "Si", "Si", "Ni", "Ni", "Ni", "Ni", "Ni", "Ni", "Ni", "Ni", "Ni", "Ni", "Ni", "Ni", "Ni", "Si", "Si", "Si", "Si", "Si", "Si", "Si", "Si", "Si", "Si", "Si", "Si", "Si", "Si", "Si", "Si", "Si", "Si", "Si", "Si", "Si", "Si", "Si", "Si", "Si", "Si", "Ni", "Ni", "Ni", "Ni", "Ni", "Ni", "Ni", "Ni", "Ni", "Ni", "Ni", "Ni", "Ni", "Si", "Si", "Si", "Si", "Si", "Si", "Si", "Si", "Si", "Si", "Si", "Si", "Si", "Si", "Si", "Si", "Si", "Si", "Si", "Si", "Si", "Si", "Si", "Si", "Si", "Si", "Ni", "Ni", "Ni", "Ni", "Ni", "Ni", "Ni", "Ni", "Ni", "Ni", "Ni", "Ni", "Ni", "Si", "Si", "Si", "Si", "Si", "Si", "Si", "Si", "Si", "Si", "Si", "Si", "Si", "Si", "Si", "Si", "Si", "Si", "Si", "Si", "Si", "Si", "Si", "Si", "Si", "Si", "Ni", "Ni", "Ni", "Ni", "Ni", "Ni", "Ni", "Ni", "Ni", "Ni", "Ni", "Ni", "Ni", "Si", "Si", "Si", "Si", "Si", "Si", "Si", "Si", "Si", "Si", "Si", "Si", "Si"], "positions_A": [[-17.924, 1.542, 20.979], [-17.931, 3.881, 22.205], [-17.924, 3.868, 24.711], [-15.912, 2.703, 26.404], [-17.927, 1.539, 27.706], [-13.901, 1.536, 20.967], [-13.907, 3.865, 22.202], [-13.898, 3.871, 24.71], [-11.885, 2.702, 26.4], [-13.897, 1.537, 27.705], [-15.917, 5.033, 20.958], [-15.92, 7.361, 22.195], [-15.91, 7.357, 24.706], [-13.899, 6.191, 26.4], [-15.912, 5.028, 27.707], [-17.932, 8.523, 20.955], [-17.941, 10.835, 22.204], [-17.926, 10.847, 24.71], [-15.912, 9.674, 26.4], [-17.928, 8.514, 27.704], [-11.897, 5.023, 20.958], [-11.894, 7.349, 22.194], [-11.885, 7.358, 24.706], [-9.875, 6.19, 26.4], [-11.885, 5.027, 27.707], [-13.902, 8.516, 20.956], [-13.896, 10.833, 22.199], [-13.9, 10.843, 24.708], [-11.887, 9.676, 26.399], [-13.899, 8.514, 27.708], [-15.918, 12.001, 20.97], [-15.907, 14.322, 22.207], [-15.913, 14.333, 24.713], [-13.899, 13.163, 26.401], [-15.913, 12.0, 27.706], [-7.867, 5.029, 20.967], [-7.869, 7.352, 22.206], [-7.856, 7.359, 24.712], [-5.846, 6.188, 26.405], [-7.86, 5.026, 27.706], [-9.871, 8.509, 20.957], [-9.87, 10.838, 22.196], [-9.871, 10.844, 24.705], [-7.86, 9.678, 26.402], [-9.873, 8.515, 27.707], [-11.884, 11.994, 20.956], [-11.876, 14.318, 22.193], [-11.886, 14.333, 24.702], [-9.872, 13.165, 26.397], [-11.885, 12.002, 27.704], [-7.856, 12.003, 20.953], [-7.865, 14.332, 22.192], [-7.855, 14.333, 24.701], [-5.842, 13.166, 26.398], [-7.857, 12.004, 27.704], [-9.876, 15.491, 20.948], [-9.89, 17.807, 22.199], [-9.87, 17.824, 24.707], [-7.858, 16.653, 26.398], [-9.871, 15.49, 27.703], [0.001, 0.004, 17.645], [-0.935, 3.763, 17.641], [-3.718, 1.074, 17.644], [-6.508, -1.612, 17.643], [-9.298, -4.295, 17.645], [-1.867, 7.522, 17.643], [-4.644, 4.836, 17.634], [-7.434, 2.15, 17.647], [-10.23, -0.532, 17.651], [-2.796, 11.274, 17.645], [-5.583, 8.588, 17.625], [-8.363, 5.907, 17.635], [-11.156, 3.23, 17.642], [-3.106, 3.221, 16.896], [-4.036, 6.984, 16.903], [-6.808, 4.292, 16.899], [-9.606, 1.614, 16.895], [-0.327, 5.916, 16.897], [-4.969, 10.722, 16.9], [-7.747, 8.047, 16.9], [-10.525, 5.373, 16.894], [-1.244, 9.67, 16.897], [-5.89, 0.523, 16.895], [-8.69, -2.152, 16.897], [-11.472, -4.825, 16.894], [-2.171, -0.54, 16.894], [-1.556, 1.61, 16.224], [-2.486, 5.369, 16.221], [-5.272, 2.672, 16.224], [-8.065, -0.002, 16.232], [-10.859, -2.674, 16.228], [-3.407, 9.129, 16.219], [-6.202, 6.438, 16.215], [-8.983, 3.755, 16.227], [-11.774, 1.081, 16.229], [-4.34, -1.079, 16.224], [-7.14, -3.751, 16.22], [-9.922, 7.521, 16.221], [-0.616, 11.813, 16.222], [-10.534, 5.366, 14.614], [-11.464, -4.83, 14.614], [-2.169, -0.537, 14.614], [-4.957, 10.733, 14.614], [-7.746, 8.05, 14.614], [-0.31, 5.903, 14.614], [-3.098, 3.22, 14.614], [-5.887, 0.537, 14.614], [-8.675, -2.147, 14.614], [-1.239, 9.66, 14.614], [-4.028, 6.976, 14.614], [-6.816, 4.293, 14.614], [-9.605, 1.61, 14.614], [-1.549, 1.61, 13.853], [-2.479, 5.366, 13.853], [-5.267, 2.683, 13.853], [-8.056, 0.0, 13.853], [-10.844, -2.683, 13.853], [-3.408, 9.123, 13.853], [-6.197, 6.44, 13.853], [-8.985, 3.756, 13.853], [-11.774, 1.073, 13.853], [-4.338, -1.073, 13.853], [-7.126, -3.756, 13.853], [-9.915, 7.513, 13.853], [-0.62, 11.806, 13.853], [0.0, 0.0, 13.121], [-0.93, 3.756, 13.121], [-3.718, 1.073, 13.121], [-6.506, -1.61, 13.121], [-9.295, -4.293, 13.121], [-1.859, 7.513, 13.121], [-4.648, 4.83, 13.121], [-7.436, 2.147, 13.121], [-10.224, -0.537, 13.121], [-2.788, 11.27, 13.121], [-5.577, 8.586, 13.121], [-8.366, 5.903, 13.121], [-11.154, 3.22, 13.121], [-8.985, 3.756, 11.531], [-9.915, 7.513, 11.531], [-0.62, 11.806, 11.531], [-3.408, 9.123, 11.531], [-6.197, 6.44, 11.531], [-10.844, -2.683, 11.531], [-1.549, 1.61, 11.531], [-4.338, -1.073, 11.531], [-7.126, -3.756, 11.531], [-11.774, 1.073, 11.531], [-2.479, 5.366, 11.531], [-5.267, 2.683, 11.531], [-8.056, 0.0, 11.531], [0.0, 0.0, 10.804], [-0.93, 3.756, 10.804], [-3.718, 1.073, 10.804], [-6.506, -1.61, 10.804], [-9.295, -4.293, 10.804], [-1.859, 7.513, 10.804], [-4.648, 4.83, 10.804], [-7.436, 2.147, 10.804], [-10.224, -0.537, 10.804], [-2.788, 11.27, 10.804], [-5.577, 8.586, 10.804], [-8.366, 5.903, 10.804], [-11.154, 3.22, 10.804], [-10.534, 5.366, 10.031], [-11.464, -4.83, 10.031], [-2.169, -0.537, 10.031], [-4.957, 10.733, 10.031], [-7.746, 8.05, 10.031], [-0.31, 5.903, 10.031], [-3.098, 3.22, 10.031], [-5.887, 0.537, 10.031], [-8.675, -2.147, 10.031], [-1.239, 9.66, 10.031], [-4.028, 6.976, 10.031], [-6.816, 4.293, 10.031], [-9.605, 1.61, 10.031], [-7.436, 2.147, 8.431], [-8.366, 5.903, 8.431], [-11.154, 3.22, 8.431], [-1.859, 7.513, 8.431], [-4.648, 4.83, 8.431], [-9.295, -4.293, 8.431], [0.0, 13.953, 8.431], [-2.788, 11.27, 8.431], [-5.577, 8.586, 8.431], [-10.224, -0.537, 8.431], [-0.93, 3.756, 8.431], [-3.718, 1.073, 8.431], [-6.506, -1.61, 8.431], [-10.534, 5.366, 7.742], [-11.464, -4.83, 7.742], [-2.169, -0.537, 7.742], [-4.957, 10.733, 7.742], [-7.746, 8.05, 7.742], [-0.31, 5.903, 7.742], [-3.098, 3.22, 7.742], [-5.887, 0.537, 7.742], [-8.675, -2.147, 7.742], [-1.239, 9.66, 7.742], [-4.028, 6.976, 7.742], [-6.816, 4.293, 7.742], [-9.605, 1.61, 7.742], [-8.985, 3.756, 7.0], [-9.915, 7.513, 7.0], [-0.62, 11.806, 7.0], [-3.408, 9.123, 7.0], [-6.197, 6.44, 7.0], [-10.844, -2.683, 7.0], [-1.549, 1.61, 7.0], [-4.338, -1.073, 7.0], [-7.126, -3.756, 7.0], [-11.774, 1.073, 7.0], [-2.479, 5.366, 7.0], [-5.267, 2.683, 7.0], [-8.056, 0.0, 7.0]]}, "structure_after_dft": {"cell_A": [[0.0, 13.953, 0.0], [-12.083, -6.976, 0.0], [0.0, 0.0, 34.708]], "symbols": ["Se", "In", "Se", "In", "Se", "Se", "In", "Se", "In", "Se", "Se", "In", "Se", "In", "Se", "Se", "In", "Se", "In", "Se", "Se", "In", "Se", "In", "Se", "Se", "In", "Se", "In", "Se", "Se", "In", "Se", "In", "Se", "Se", "In", "Se", "In", "Se", "Se", "In", "Se", "In", "Se", "Se", "In", "Se", "In", "Se", "Se", "In", "Se", "In", "Se", "Se", "In", "Se", "In", "Se", "Si", "Si", "Si", "Si", "Si", "Si", "Si", "Si", "Si", "Si", "Si", "Si", "Si", "Ni", "Ni", "Ni", "Ni", "Ni", "Ni", "Ni", "Ni", "Ni", "Ni", "Ni", "Ni", "Ni", "Si", "Si", "Si", "Si", "Si", "Si", "Si", "Si", "Si", "Si", "Si", "Si", "Si", "Si", "Si", "Si", "Si", "Si", "Si", "Si", "Si", "Si", "Si", "Si", "Si", "Si", "Ni", "Ni", "Ni", "Ni", "Ni", "Ni", "Ni", "Ni", "Ni", "Ni", "Ni", "Ni", "Ni", "Si", "Si", "Si", "Si", "Si", "Si", "Si", "Si", "Si", "Si", "Si", "Si", "Si", "Si", "Si", "Si", "Si", "Si", "Si", "Si", "Si", "Si", "Si", "Si", "Si", "Si", "Ni", "Ni", "Ni", "Ni", "Ni", "Ni", "Ni", "Ni", "Ni", "Ni", "Ni", "Ni", "Ni", "Si", "Si", "Si", "Si", "Si", "Si", "Si", "Si", "Si", "Si", "Si", "Si", "Si", "Si", "Si", "Si", "Si", "Si", "Si", "Si", "Si", "Si", "Si", "Si", "Si", "Si", "Ni", "Ni", "Ni", "Ni", "Ni", "Ni", "Ni", "Ni", "Ni", "Ni", "Ni", "Ni", "Ni", "Si", "Si", "Si", "Si", "Si", "Si", "Si", "Si", "Si", "Si", "Si", "Si", "Si"], "positions_A": [[-17.922, 1.544, 20.866], [-17.917, 3.889, 22.098], [-17.924, 3.865, 24.606], [-15.912, 2.707, 26.291], [-17.928, 1.542, 27.601], [-13.9, 1.532, 20.855], [-13.904, 3.875, 22.086], [-13.904, 3.866, 24.597], [-11.883, 2.707, 26.282], [-13.895, 1.544, 27.598], [-15.913, 5.044, 20.832], [-15.903, 7.375, 22.079], [-15.91, 7.358, 24.591], [-13.897, 6.194, 26.268], [-15.909, 5.036, 27.593], [-17.925, 8.535, 20.838], [-17.927, 10.845, 22.094], [-17.923, 10.849, 24.604], [-15.908, 9.678, 26.275], [-17.922, 8.517, 27.593], [-11.9, 5.022, 20.821], [-11.894, 7.347, 22.074], [-11.884, 7.353, 24.587], [-9.872, 6.191, 26.276], [-11.887, 5.032, 27.59], [-13.891, 8.519, 20.809], [-13.877, 10.827, 22.083], [-13.896, 10.844, 24.594], [-11.886, 9.679, 26.272], [-13.896, 8.515, 27.588], [-15.903, 12.006, 20.85], [-15.904, 14.325, 22.107], [-15.913, 14.332, 24.614], [-13.896, 13.169, 26.288], [-15.907, 12.0, 27.598], [-7.869, 5.027, 20.852], [-7.87, 7.35, 22.098], [-7.852, 7.354, 24.606], [-5.841, 6.19, 26.295], [-7.86, 5.026, 27.596], [-9.867, 8.509, 20.834], [-9.859, 10.835, 22.091], [-9.866, 10.838, 24.602], [-7.86, 9.679, 26.289], [-9.877, 8.514, 27.593], [-11.866, 11.994, 20.838], [-11.878, 14.316, 22.097], [-11.887, 14.328, 24.606], [-9.871, 13.168, 26.286], [-11.883, 12.0, 27.595], [-7.846, 12.015, 20.852], [-7.852, 14.345, 22.095], [-7.854, 14.333, 24.604], [-5.842, 13.168, 26.281], [-7.856, 12.007, 27.596], [-9.876, 15.488, 20.851], [-9.895, 17.814, 22.088], [-9.873, 17.82, 24.599], [-7.854, 16.654, 26.284], [-9.87, 15.495, 27.595], [0.006, 0.007, 17.648], [-0.937, 3.758, 17.644], [-3.713, 1.069, 17.647], [-6.498, -1.617, 17.638], [-9.293, -4.291, 17.64], [-1.862, 7.515, 17.634], [-4.647, 4.833, 17.638], [-7.429, 2.15, 17.641], [-10.225, -0.537, 17.644], [-2.782, 11.267, 17.642], [-5.573, 8.586, 17.636], [-8.358, 5.913, 17.636], [-11.149, 3.228, 17.646], [-3.103, 3.219, 16.939], [-4.028, 6.981, 16.942], [-6.805, 4.296, 16.936], [-9.598, 1.614, 16.929], [-0.32, 5.912, 16.934], [-4.954, 10.724, 16.939], [-7.74, 8.052, 16.94], [-10.519, 5.377, 16.937], [-1.233, 9.666, 16.936], [-5.882, 0.524, 16.933], [-8.678, -2.15, 16.932], [-11.467, -4.822, 16.938], [-2.162, -0.54, 16.939], [-1.551, 1.61, 16.271], [-2.482, 5.364, 16.267], [-5.267, 2.673, 16.27], [-8.055, -0.002, 16.272], [-10.851, -2.675, 16.272], [-3.399, 9.125, 16.265], [-6.195, 6.441, 16.264], [-8.978, 3.759, 16.271], [-11.766, 1.079, 16.271], [-4.329, -1.08, 16.27], [-7.126, -3.753, 16.266], [-9.914, 7.525, 16.268], [-0.605, 11.811, 16.271], [-10.534, 5.366, 14.663], [-11.464, -4.83, 14.663], [-2.169, -0.537, 14.663], [-4.957, 10.733, 14.663], [-7.746, 8.05, 14.663], [-0.31, 5.903, 14.663], [-3.098, 3.22, 14.663], [-5.887, 0.537, 14.663], [-8.675, -2.147, 14.663], [-1.239, 9.66, 14.663], [-4.028, 6.976, 14.663], [-6.816, 4.293, 14.663], [-9.605, 1.61, 14.663], [-1.549, 1.61, 13.908], [-2.479, 5.366, 13.908], [-5.267, 2.683, 13.908], [-8.056, 0.0, 13.908], [-10.844, -2.683, 13.908], [-3.408, 9.123, 13.908], [-6.197, 6.44, 13.908], [-8.985, 3.756, 13.908], [-11.774, 1.073, 13.908], [-4.338, -1.073, 13.908], [-7.126, -3.756, 13.908], [-9.915, 7.513, 13.908], [-0.62, 11.806, 13.908], [0.0, 0.0, 13.148], [-0.93, 3.756, 13.148], [-3.718, 1.073, 13.148], [-6.506, -1.61, 13.148], [-9.295, -4.293, 13.148], [-1.859, 7.513, 13.148], [-4.648, 4.83, 13.148], [-7.436, 2.147, 13.148], [-10.224, -0.537, 13.148], [-2.788, 11.27, 13.148], [-5.577, 8.586, 13.148], [-8.366, 5.903, 13.148], [-11.154, 3.22, 13.148], [-8.985, 3.756, 11.588], [-9.915, 7.513, 11.588], [-0.62, 11.806, 11.588], [-3.408, 9.123, 11.588], [-6.197, 6.44, 11.588], [-10.844, -2.683, 11.588], [-1.549, 1.61, 11.588], [-4.338, -1.073, 11.588], [-7.126, -3.756, 11.588], [-11.774, 1.073, 11.588], [-2.479, 5.366, 11.588], [-5.267, 2.683, 11.588], [-8.056, 0.0, 11.588], [0.0, 0.0, 10.825], [-0.93, 3.756, 10.825], [-3.718, 1.073, 10.825], [-6.506, -1.61, 10.825], [-9.295, -4.293, 10.825], [-1.859, 7.513, 10.825], [-4.648, 4.83, 10.825], [-7.436, 2.147, 10.825], [-10.224, -0.537, 10.825], [-2.788, 11.27, 10.825], [-5.577, 8.586, 10.825], [-8.366, 5.903, 10.825], [-11.154, 3.22, 10.825], [-10.534, 5.366, 10.073], [-11.464, -4.83, 10.073], [-2.169, -0.537, 10.073], [-4.957, 10.733, 10.073], [-7.746, 8.05, 10.073], [-0.31, 5.903, 10.073], [-3.098, 3.22, 10.073], [-5.887, 0.537, 10.073], [-8.675, -2.147, 10.073], [-1.239, 9.66, 10.073], [-4.028, 6.976, 10.073], [-6.816, 4.293, 10.073], [-9.605, 1.61, 10.073], [-7.436, 2.147, 8.468], [-8.366, 5.903, 8.468], [-11.154, 3.22, 8.468], [-1.859, 7.513, 8.468], [-4.648, 4.83, 8.468], [-9.295, -4.293, 8.468], [0.0, 13.953, 8.468], [-2.788, 11.27, 8.468], [-5.577, 8.586, 8.468], [-10.224, -0.537, 8.468], [-0.93, 3.756, 8.468], [-3.718, 1.073, 8.468], [-6.506, -1.61, 8.468], [-10.534, 5.366, 7.796], [-11.464, -4.83, 7.796], [-2.169, -0.537, 7.796], [-4.957, 10.733, 7.796], [-7.746, 8.05, 7.796], [-0.31, 5.903, 7.796], [-3.098, 3.22, 7.796], [-5.887, 0.537, 7.796], [-8.675, -2.147, 7.796], [-1.239, 9.66, 7.796], [-4.028, 6.976, 7.796], [-6.816, 4.293, 7.796], [-9.605, 1.61, 7.796], [-8.985, 3.756, 7.101], [-9.915, 7.513, 7.101], [-0.62, 11.806, 7.101], [-3.408, 9.123, 7.101], [-6.197, 6.44, 7.101], [-10.844, -2.683, 7.101], [-1.549, 1.61, 7.101], [-4.338, -1.073, 7.101], [-7.126, -3.756, 7.101], [-11.774, 1.073, 7.101], [-2.479, 5.366, 7.101], [-5.267, 2.683, 7.101], [-8.056, 0.0, 7.101]]}}], "notes_on_the_results": {"notes": ["the sheet is polar, so its ionisation energy and affinity are those of the side that faces the contact; on the free sheet's far side the vacuum level differs from that side's by +1.36 eV, in r²SCAN"]}, "run_times": ["starting structure from the learned potential PET-MAD, 2 runs (177 to 216 atoms): 69 to 78 s each on 16 vCPUs (AMD EPYC).", "r²SCAN+rVV10 relaxation in our DFT code, 2 runs (177 to 216 atoms): 1,404 to 1,634 s each on 60 vCPUs (AMD EPYC).", "r²SCAN+rVV10 single point in our DFT code, 2 runs (177 to 216 atoms): 426 to 1,026 s each on 60 vCPUs (AMD EPYC).", "r²SCAN+rVV10 single points on the whole and its two parts in our DFT code, 2 runs (177 to 216 atoms): 616 to 1,255 s each on 60 vCPUs (Intel Xeon)."]}